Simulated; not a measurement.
{"formula": "Mg(BF4)2", "space_group": "C2/c", "property": "Bader charges", "method": {"name": "r²SCAN+rVV10, with Bader's analysis of the density", "program": "our DFT code", "known_error": "In our tests on over 100 crystals, our DFT code's and VASP's mean charges of an element differed by 0.01 e in the median, and by about 0.3 e at most, in perchlorates, where our DFT code's match a calculation with all the electrons."}, "notes": ["A Bader charge is not an oxidation state: in a salt it's usually smaller, and in an alloy it also counts how the atoms share the space.", "Our own script averages the atoms' charges, and gives any maximum of the density on a bond between two like atoms of a non-metal or metalloid to those atoms.", "The remaining notes are on the crystal's structure and ground state.", "The gap of a halide in r²SCAN+rVV10 is typically 25 to 35% too narrow, by our tests."], "caution": "The crystal's structure or ground state is in some doubt; see the notes after the results.", "values": {"mean_charges_e": {"Mg": 1.81, "B": 2.52, "F": -0.86}, "mean_basin_volumes_Å3": {"Mg": 4.7, "B": 1.0, "F": 14.7}}, "structure": {"cell": {"a": 12, "b": 6.31, "c": 8.956, "beta": 130.81}, "sites": [["Mg", "4e", 0, -0.006, 0.25], ["B", "8f", 0.0912, 0.2531, 0.5366], ["F", "8f", 0.0532, 0.2314, 0.1507], ["F", "8f", 0.0832, 0.2154, 0.6865], ["F", "8f", 0.1657, 0.0783, 0.533], ["F", "8f", 0.1531, 0.4409, 0.5605]], "relaxed_in": "r²SCAN+rVV10", "starting_structure": "a calculated one from the Alexandria database"}, "ground_state": {"method": "r²SCAN+rVV10", "program": "our DFT code", "energy_above_hull_meV_per_atom": 65, "magnetic_order": "none"}, "notes_on_the_results": {"notes": ["The basins leave out 3% of the cell, where the density is under 0.001 electrons per bohr³.", "The remaining notes are on the crystal's structure and ground state.", "The crystal's relaxation moved far from the starting structure.", "The crystal lies 65 meV per atom above another structure of this formula, one built by analogy with a form of BaB₂F₈, in space group P-3m1."]}, "run_times": {"this_property": ["Our DFT code, r²SCAN+rVV10 single point with Bader charges (22 atoms, 160 k-points): 20 s on 16 vCPUs (AMD EPYC)."]}}